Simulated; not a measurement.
{"what": "The least recoil energy that knocks ZnCl off a surface, as in sputtering and in the ion step of plasma atomic layer etching", "surface": "bare amorphous InGaZnO₄, then modified (O replaced by 2 Cl: 1 in the cell, or 0.9 per nm²)", "kick": "It's given to the group ZnCl, led by its Zn, with ligands that it shared with its neighbours, along the outward normal. All its atoms get the same velocity, whereas a real collision usually hits one. Of a recoil of the Zn alone, only 65% would be the motion of the group as a whole, so its threshold could be quite different.", "series": "Other records change the material, its ending, the modifier, its coverage, the kicked atoms or the angle.", "method": "Born–Oppenheimer molecular dynamics in plane-wave PAW DFT, with r²SCAN in VASP, a cutoff of 400 eV and no dipole correction. It has Γ alone, Gaussian smearing of 0.08 eV, whose free energy it follows, and the PAW files Cl, Ga_d, H, In_d, O and Zn.", "search": "The kicked atoms are given one common velocity, and the rest start still, at 0 K. Velocity Verlet moves them on VASP's forces, with no thermostat and a time step that keeps each move under about 0.1 Å. As bonds stretch, the electrons are solved again from spin-polarised starts, and a lower state is taken. A trial near the threshold then goes back to about where that state became the lower. The energy that it still gains is added to the outward motion of the kicked atoms and their ligands. A trial ends once the leading atom has turned back, or has come clear, with whatever it carries, by 2.5 Å more than the covalent radii's sum and at least 4 Å, or by 0.8 Å less once it's over the whole slab and pulled by under 0.2 eV/Å. One that does neither in 1.6 ps or 700 steps, or that nears the slab's next image, counts as not leaving. One that is clear counts as leaving if it has energy to spare. That is its kinetic energy along the normal, less the binding that remains and the numerical drift of the total energy, of which a hot molecule, or one with atoms that weren't kicked, is charged only its rise's share. The binding comes from the slab and the fragment calculated apart, each neutral and as it stands. Kicks are tried until one that takes it off and one that doesn't lie within 6%. That assumes that a stronger kick never does less, which can fail where the atom runs into others or can take them with it. Where that seemed likely, a weaker kick was tried too.", "limits": "This is one site and one direction, and counts only the first flight. What leaves is taken to be neutral, and the electrons stay in their lowest state that was found. Their total spin is free to change, which a real flight may be too quick for, and would then cost more. There are no vibrations, which would spread the threshold, and no spin–orbit coupling, which would lower it for a heavy open-shell atom. It isn't the ion energy at which sputtering begins, since an ion passes on only part of its energy, and that has to be turned outwards.", "check_against_measurements": "Three thresholds in r²SCAN were checked against electron-beam damage. A threshold's largest part is the energy to free an atom, which was checked by 24 elements' cohesive energies, without zero-point or spin–orbit terms. In r²SCAN those are a mean of 0.36 eV (6%) off, and the differences between elements 0.51 eV (25%), of which 94% have the right sign. The three thresholds meet the marks that were set beforehand, and those differences miss theirs, of 20%. Neither check has a surface of this sort, so it's unchecked.", "slab": "Ga₁₂In₁₂Zn₁₂Cl₂H₆O₅₀, over 116 Å². The slab was cut from a glass that the learned potential PET-MAD-S 1.6 quenched from the melt, and that r²SCAN+rVV10 relaxed to zero stress. Its lower part is held, and carries three split water molecules. That potential placed the water, and annealed the slab, and r²SCAN+rVV10 then chose among several forms. Of the surface before its modification: This is one patch of 1.2 nm² of one glass, whose sites differ from each other and from other patches'. The modified layer is the lowest, in r²SCAN+rVV10 in our DFT code, of those that learned potentials proposed after 5,290 trial structures. A plasma leaves a layer that is less ordered, and often thicker. Its lattice is r²SCAN+rVV10's, from our DFT code. Its free atoms were relaxed in r²SCAN in VASP, to a largest force of 0.03 eV/Å.", "threshold_in_r²SCAN": {"eV": 11.5, "between_eV": [11.41, 12.04], "found": "where the spare energy vanishes, by interpolation", "the_Zn_leaves_just_above_it_as": "ZnCl", "ratio_to_the_frozen_removal_energy": 1.73, "note": "After a kick of 11.41 eV, ZnCl comes clear, but too slowly along the normal to get away. It then still has 1.8 eV of sideways motion, and wasn't followed further, so it might bounce off, and a kick under this threshold remove it in the end."}, "the_kicked_atoms": {"about": "In r²SCAN, before the kick. Bonds are judged by distance, up to 1.25 times the covalent radii's sum, but none is counted between a compound's cations, and only one for an H on a non-metal. Bader's charges scatter by about 0.1 e between like atoms.", "kicked_mass_Da": 100.8, "depth_of_the_Zn_under_the_highest_atom_Å": 1.37, "bonds_to_the_rest_Å": {"Zn–O": [1.85, 1.98], "Zn–Cl": [2.5], "Cl–Zn": [2.3]}, "bonds_within_the_group_Å": {"Zn–Cl": [2.27]}, "Bader_charges_e": {"the_kicked_Zn": 1.25, "the_whole_group": 0.67, "mean_of_the_atoms_that_hold_it": {"Cl": -0.61, "O": -1.27, "Zn": 1.26}}, "the_slab's_gap_on_these_k_points_eV": 1.91}, "frozen_removal_energy": {"about": "The energy to take the kicked atoms far away with every atom frozen, theirs and the slab's, as single points on the r²SCAN structure. The slab and the free atoms are each neutral, and each the lowest that a few starting spins led to. The other methods start from r²SCAN's electronic states, and only rVV10 has long-range dispersion. Nothing relaxes, so it's more than a desorption energy.", "eV": {"r²SCAN": 6.66, "r²SCAN+rVV10": 6.96, "PBEsol": 6.46, "RPBE": 4.95, "HSE06": 6.51}, "the_methods": "agree that it costs energy", "spread_eV": 2.01, "spread_%_of_r²SCAN's": 30.1, "moments_in_r²SCAN_μB": {"free ZnCl": 1, "the slab that is left": 0.98}}, "trials_in_r²SCAN": [{"kick_eV": 9.63, "outcome": "the Zn turned back", "after_fs": 219, "steps_calculated": 86, "highest_rise_of_the_group's_centre_Å": 3.85, "drift_of_the_total_energy_%_of_the_kick": 2.9}, {"kick_eV": 11.41, "outcome": "ZnCl comes clear, but would fall back", "after_fs": 204, "steps_calculated": 83, "highest_rise_of_the_group's_centre_Å": 4.87, "kinetic_energy_along_the_normal_eV": 0.22, "binding_that_remains_eV": 0.33, "spare_eV": -0.26, "gained_by_changes_of_spin_state_eV": 0.04, "drift_of_the_total_energy_%_of_the_kick": 2.0}, {"kick_eV": 12.04, "outcome": "ZnCl leaves", "after_fs": 173, "steps_calculated": 73, "highest_rise_of_the_group's_centre_Å": 5.13, "kinetic_energy_along_the_normal_eV": 1.49, "binding_that_remains_eV": 0.33, "spare_eV": 1.01, "gained_by_changes_of_spin_state_eV": 0.03, "drift_of_the_total_energy_%_of_the_kick": 1.6}], "the_slowest_flight_that_left": {"about": "In r²SCAN, after the kick of 12.04 eV. The rise, the kinetic energy and the pull are along the normal, for the centre of mass of the kicked atoms with any ligands that hung on them, less any that have broken away. Their moment is that within the PAW spheres, which hold only part of it.", "columns": ["fs", "rise_Å", "kinetic_energy_eV", "the_cell's_potential_energy_eV", "pull_back_eV_per_Å", "moment_μB"], "rows": [[10.55, 0.5, 11.34, 0.68, 1.9, 0.0], [22.09, 1.02, 10.21, 1.65, 2.37, 0.0], [34.09, 1.54, 8.95, 2.64, 2.7, 0.0], [47.01, 2.05, 7.6, 3.65, 2.73, 0.0], [61.13, 2.56, 6.18, 4.49, 2.86, 0.0], [75.32, 3.03, 4.9, 4.94, 2.68, 0.0], [92.63, 3.52, 3.61, 5.56, 2.33, 0.0], [113.88, 4.03, 2.52, 6.61, 1.93, 0.0], [138.23, 4.52, 1.83, 7.24, 1.06, 0.22], [167.68, 5.04, 1.52, 7.63, 0.25, 0.35]], "hardest_pull_eV_per_Å": 2.89, "at_a_rise_of_Å": 2.64, "as_ZnCl_comes_clear": {"angle_from_the_normal_deg": 44, "kinetic_energy_of_its_sideways_motion_eV": 1.38, "kinetic_energy_of_its_rotation_and_vibration_eV": 0.62, "kinetic_energy_of_the_slab_eV": 1.08, "largest_move_of_an_atom_of_the_slab_Å": 0.93}}, "tests_of_the_method": {"The frozen removal energy in r²SCAN on a shifted 2×2 mesh": {"eV": 6.68, "difference_eV": 0.01, "difference_%": 0.2}}, "structure": {"about": "In Å, with atoms counted from 0.", "cell": [[10.829, 0.0, 0.0], [0.318, 10.751, 0.0], [0.0, 0.0, 25.8]], "symbols": ["O", "O", "Zn", "Zn", "O", "In", "In", "O", "O", "O", "Zn", "O", "O", "In", "Ga", "Ga", "O", "O", "O", "O", "O", "Zn", "O", "In", "In", "O", "O", "O", "O", "In", "O", "In", "Zn", "O", "Ga", "Zn", "In", "O", "Zn", "O", "O", "H", "H", "O", "H", "H", "O", "H", "H", "In", "O", "O", "O", "O", "Ga", "O", "O", "Zn", "O", "O", "Ga", "O", "O", "O", "O", "Ga", "Ga", "In", "Zn", "Zn", "In", "In", "Ga", "O", "O", "O", "O", "Ga", "O", "O", "Zn", "O", "Zn", "O", "O", "O", "O", "O", "Ga", "O", "Ga", "Ga", "Cl", "Cl"], "positions": [[8.868, 9.608, 3.05], [4.489, 2.702, 5.114], [3.717, 7.121, 3.902], [6.086, 3.032, 4.03], [6.423, 4.947, 3.963], [3.377, 4.463, 5.578], [2.622, 1.39, 5.402], [1.716, 3.176, 5.243], [3.888, 10.652, 4.162], [0.259, 7.92, 5.051], [0.766, 6.134, 4.088], [2.601, 5.678, 4.016], [10.501, 5.272, 5.447], [7.698, 0.346, 4.124], [4.83, 9.322, 5.173], [9.493, 8.29, 4.071], [5.386, 7.717, 4.442], [3.435, 8.628, 6.243], [8.09, 4.944, 6.619], [6.345, 10.305, 5.376], [8.415, 7.617, 5.45], [1.709, 9.127, 5.236], [9.246, 10.39, 5.787], [6.727, 6.307, 5.645], [10.23, 7.105, 6.838], [7.258, 2.042, 5.269], [2.184, 5.177, 7.183], [3.678, 0.929, 7.12], [9.913, 2.411, 6.734], [0.573, 3.853, 6.89], [4.987, 5.459, 6.582], [7.68, 9.351, 6.783], [4.381, 7.154, 7.381], [0.994, 0.127, 5.881], [10.218, 0.599, 6.681], [8.079, 2.971, 6.749], [5.629, 1.426, 6.6], [6.286, 7.765, 7.385], [2.419, 8.978, 7.968], [6.467, 2.804, 7.964], [10.09, 6.826, 2.95], [9.985, 6.903, 2.0], [9.552, 5.044, 5.396], [6.706, 1.677, 2.732], [6.159, 1.301, 2.038], [6.772, 5.285, 3.134], [2.513, 8.651, 3.381], [1.832, 8.44, 2.737], [3.297, 10.146, 3.561], [2.376, 5.402, 9.248], [0.606, 8.441, 7.978], [3.265, 7.348, 8.961], [10.435, 5.52, 8.191], [7.169, 5.68, 9.183], [10.213, 9.263, 9.112], [8.829, 8.305, 8.211], [6.582, 0.074, 8.014], [5.703, 4.566, 8.297], [2.952, 10.201, 9.369], [1.517, 2.435, 8.411], [2.958, 1.275, 8.831], [10.018, 0.297, 8.541], [4.261, 4.549, 9.61], [4.41, 1.652, 9.913], [9.012, 3.401, 9.314], [8.697, 4.983, 8.424], [7.211, 7.538, 9.142], [6.491, 1.19, 9.692], [4.098, 8.673, 10.135], [9.112, 0.238, 11.892], [1.955, 3.084, 12.277], [10.671, 2.054, 9.653], [4.71, 3.27, 10.875], [7.329, 7.844, 13.025], [8.456, 7.814, 10.627], [1.459, 1.52, 10.993], [10.376, 6.85, 12.697], [8.31, 3.409, 11.075], [7.624, 10.681, 11.258], [1.222, 4.737, 10.843], [0.259, 8.539, 12.479], [9.48, 2.026, 11.434], [1.783, 10.404, 10.951], [3.917, 3.299, 12.467], [6.566, 2.904, 10.966], [5.945, 8.502, 10.225], [8.886, 4.955, 11.881], [10.765, 9.641, 10.861], [8.548, 6.771, 12.196], [0.543, 3.91, 13.43], [7.173, 8.939, 11.57], [10.799, 5.11, 12.231], [2.74, 8.7, 12.244], [-0.507, 10.18, 13.852]], "held_atoms": [0, 1, 2, 3, 4, 5, 6, 7, 8, 9, 10, 11, 12, 13, 14, 15, 16, 17, 18, 19, 20, 21, 22, 23, 24, 25, 26, 27, 28, 29, 30, 31, 32, 33, 34, 35, 36, 37, 38, 39, 40, 41, 42, 43, 44, 45, 46, 47, 48], "kicked_atoms": [80, 93], "direction_of_the_kick": [0, 0, 1], "moves_of_over_0.2_Å_by_the_end_of_the_trial_at_12.04_eV": {"Zn 69": [-0.14, 0.14, -0.63], "In 70": [-0.14, 0.14, -0.09], "O 73": [0.26, 0.6, 0.31], "O 74": [0.03, -0.01, 0.3], "O 76": [0.11, 0.17, 0.91], "Ga 77": [0.2, 0.38, 0.18], "O 78": [-0.19, 0.09, -0.08], "O 79": [0.32, 0.38, 0.45], "Zn 80": [-1.29, -1.22, 5.0], "O 81": [-0.03, 0.16, 0.12], "Zn 82": [-0.05, -0.1, 0.2], "O 84": [0.14, 0.25, 0.01], "O 86": [0.34, 0.27, 0.3], "O 87": [-0.11, 0.24, -0.03], "Ga 88": [0.27, 0.46, 0.57], "O 89": [0.42, 0.14, 0.4], "Ga 91": [0.19, 0.29, 0.73], "Cl 92": [0.46, 0.17, 0.11], "Cl 93": [0.72, -2.38, 5.37]}}, "run_times": ["r²SCAN relaxation in VASP (94 atoms): 1,030 s on 16 vCPUs (AMD EPYC).", "single point in VASP (r²SCAN), 6 runs (92 to 94 atoms): 118 to 2,196 s each on 16 vCPUs (AMD EPYC, Intel Xeon).", "single points of a free atom or molecule in VASP, in several spin states (r²SCAN), 3 runs (2 atoms): 53 to 60 s each on 16 vCPUs (AMD EPYC).", "a leg of a r²SCAN trajectory in VASP, 14 runs (94 atoms): 2,381 to 6,852 s each on 16 vCPUs (AMD EPYC, Intel Xeon).", "single points in VASP (r²SCAN, r²SCAN+rVV10, PBEsol, RPBE), 2 runs (92 to 94 atoms): 382 to 1,315 s each on 16 vCPUs (AMD EPYC, Intel Xeon).", "single points of a free atom or molecule in VASP, in several spin states (r²SCAN, r²SCAN+rVV10, PBEsol, RPBE) (2 atoms): 91 s on 16 vCPUs (AMD EPYC).", "r²SCAN single point in VASP, with Bader's charges by critic2 (94 atoms): 478 s on 16 vCPUs (AMD EPYC).", "single points in VASP (r²SCAN, HSE06), 2 runs (92 to 94 atoms): 1,404 to 3,867 s each on 16 vCPUs (AMD EPYC, Intel Xeon).", "single points of a free atom or molecule in VASP, in several spin states (r²SCAN, HSE06) (2 atoms): 119 s on 16 vCPUs (AMD EPYC)."]}